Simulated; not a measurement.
{"formula": "Mg5Ag6Ge", "space_group": "Immm", "property": "Bader charges", "method": {"name": "r²SCAN, with Bader's analysis of the density", "program": "our DFT code", "known_error": "In our tests on over 100 crystals, our DFT code's and VASP's mean charges of an element differed by 0.01 e in the median, and by about 0.3 e at most, in perchlorates, where our DFT code's match a calculation with all the electrons."}, "notes": ["Sites are numbered by element in the order of the structure's list, and are given only where an element's atoms differ by 0.05 e or more.", "A Bader charge is not an oxidation state: in a salt it's usually smaller, and in an alloy it also counts how the atoms share the space.", "Our own script averages the atoms' charges, and gives any maximum of the density on a bond between two like atoms of a non-metal or metalloid to those atoms.", "Electrons between the atoms, as in an electride, count as an atom's unless the density has a maximum there."], "values": {"mean_charges_e": {"Mg": 1.56, "Ag": -1.25, "Ge": -0.32}, "charges_of_unlike_sites_e": {"Ag1": -1.06, "Ag2": -1.34}, "mean_basin_volumes_Å3": {"Mg": 6.2, "Ag": 27.2, "Ge": 20.4}}, "structure": {"cell": {"a": 4.611, "b": 6.673, "c": 13.941}, "sites": [["Mg", "2a", 0, 0, 0], ["Mg", "4i", 0, 0, 0.3306], ["Mg", "4j", 0.5, 0, 0.1661], ["Ag", "4h", 0, 0.2476, 0.5], ["Ag", "8l", 0, 0.2514, 0.1664], ["Ge", "2d", 0.5, 0, 0.5]], "relaxed_in": "r²SCAN", "starting_structure": "a calculated one from the Alexandria database"}, "ground_state": {"method": "r²SCAN", "program": "our DFT code", "energy_above_hull_meV_per_atom": 75, "magnetic_order": "none"}, "run_times": {"this_property": ["Our DFT code, r²SCAN single point with Bader charges (12 atoms, 432 k-points): 15 s on 16 vCPUs (AMD EPYC)."]}}